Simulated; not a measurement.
{"material": "amorphous SiO₂/largely crystalline HfO₂ with an oxide layer of 50% Pa and 50% Ti, at 3.6×10¹⁴ cations/cm²", "family": "thinner and thicker dipole layers between amorphous silica and largely crystalline hafnia", "design": {"dopant": "Pa", "codopant": "Ti", "share": 50, "cations": 4}, "added_cations_1e14_per_cm2": {"Pa": 1.81, "Ti": 1.81}, "method": "Learned potentials made this structure. NEP89 quenched the two films, and PET-MAD relaxed them, and then, with every mass set to 25 u, melted the middle of the stack at 5000 K, held it at 3200 K for 4.5 ps, cooled it to 1400 K in 9 ps and then to 100 K, and relaxed it. r²SCAN at 500 eV (PAW, Γ point, dipole correction) then relaxed it for up to 12 steps, towards 0.12 eV/Å. Atoms tagged 0 stayed where the potentials put them, and those tagged 2 moved as one body. The undoped stacks' and crystalline oxides' values were calculated beforehand in the DFT code, with the same PAW files. A threshold shift is the vacuum step of a blank, which is the same stack with a layer of HfO₂, less this stack's. The blank's layer has as many cations as this one. What HSE06 adds to the blank is taken from a blank with eight. No cell was tested for whether bonds still join the silica to the hafnia.", "check_against_measurements": "At this dose the method failed its check. With La, Al and Y, mean shifts from the blank were 0.165 V off, where predicting no shift gives 0.166, though the three came out in the measured order. From the stack with no layer, which wasn't the check's zero, they were 0.05 V off. The measured values were interpolated or scaled from other doses, and the other elements and quantities are unchecked at this one. No measured shift was compared for Pa. Measured with Ti alone, in other stacks: about +0.25 V for 1 nm of its oxide (Maeng et al., Applied Physics Letters 96, 082905, 2010).", "limits": "There is no silicon channel, gate metal or fixed charge, and the layer was put at the interface by hand. The potentials have no explicit long-range electrostatics. PET-MAD's energies favour large dipoles more than r²SCAN's do, so it probably exaggerates differences between layers. The slab's free faces can set its gap. The melt's height is fixed by an assumed volume for each oxide, which the added thickness mostly repeats.", "note": "This is one small glass. Its step scatters from glass to glass by 0.6 to 1.2 V, depending on the layer, so only the mean of many is a prediction. A state's shares are as the DFT code divides it among the atoms, and another division would give other shares.", "zero_of_the_shifts": "The blank only adds HfO₂ to HfO₂, which should shift nothing, yet its vacuum step lies 0.21 ± 0.05 V from that of the stack with no layer, for an unknown cause. So the zero of these shifts is unsure by about that much, and those from the blank were mostly more negative than the measured ones. This layer's mean shift is negative from the blank and positive from the stack with no layer, so the calculation doesn't show which way it moves a threshold.", "threshold_shift_of_all_cells_V": {"mean": -0.113, "standard_error": 0.058, "cells": 128, "mean_from_the_stack_with_no_layer": 0.1}, "r2SCAN": {"vacuum_step_hafnia_less_silica_eV": -1.635, "slab_gap_eV": 3.015, "highest_filled_state_shares": {"O": 0.95, "Si": 0.0, "Hf": 0.05, "Ti": 0.0, "Pa": 0.0}, "lowest_empty_state_shares": {"O": 0.1, "Si": 0.0, "Hf": 0.02, "Ti": 0.02, "Pa": 0.85}, "threshold_shift_V": 0.093, "largest_force_left_eV_per_angstrom": 0.099, "dopants": {"Pa": {"effective_coordination_number": 5.72, "oxygen_bond_angstrom": 2.208, "share_of_its_oxygens_on_Si": 0.17, "share_of_its_oxygens_on_Hf": 0.75}, "Ti": {"effective_coordination_number": 4.44, "oxygen_bond_angstrom": 1.897, "share_of_its_oxygens_on_Si": 0.1, "share_of_its_oxygens_on_Hf": 0.8}}, "Si_O_Si_bridges": 43, "oxygens_on_one_Si": 11, "O_O_bonds": 0}, "structure_from_the_learned_potentials": {"cell_angstrom": [10.5, 10.5, 28.0], "elements": "O Si Si Si O O O Si O O O O O O O Si O O Si Si O O Si O O Si O O Si O Si O Si O Si O O O Si O O O O O Si Si O O O Si O O O O Si O O Si O O O O O Si O Si O Si Si Si O O O O O Hf O Hf O O Hf Hf Hf Hf Hf O O O Hf O O O O Hf O Hf O O O O O O O O O O O O O Hf O Hf Hf O Hf Hf O O O O Hf Hf O O O Hf O O Hf O Hf Hf Hf O O O Hf O O O O Hf O O Ti O O O Pa O Pa O Ti O O O O", "tags": "1110101001101010110001001000111010000111111011110110101010000101001110101111211111112121212222212212122212221221222111112111222111222211221221211111111111111", "positions_angstrom": [[4.508, 3.268, 16.545], [6.942, 0.819, 11.354], [0.293, 8.926, 11.792], [6.634, 8.382, 7.463], [3.954, 2.251, 13.955], [3.826, 2.789, 8.778], [7.162, 0.303, 16.99], [9.465, 2.589, 8.231], [0.504, 2.255, 7.767], [8.152, 6.097, 10.082], [9.936, 8.024, 10.767], [0.215, 10.23, 7.724], [4.431, 9.062, 10.607], [9.564, 5.928, 6.044], [6.185, 1.724, 10.164], [0.152, 10.073, 6.089], [0.047, 0.078, 12.082], [6.481, 3.586, 13.721], [8.408, 1.641, 5.794], [4.251, 2.934, 7.238], [5.741, 6.997, 7.465], [3.575, 10.369, 12.801], [5.97, 5.375, 7.386], [7.142, 5.053, 6.322], [5.923, 7.015, 10.553], [5.689, 0.572, 6.056], [8.088, 7.968, 6.92], [10.138, 7.206, 8.354], [10.077, 1.464, 10.935], [8.627, 4.123, 12.062], [6.587, 5.538, 10.235], [8.391, 1.663, 7.429], [4.932, 2.826, 10.19], [6.766, 9.087, 8.905], [2.854, 0.858, 6.102], [1.548, 0.157, 5.43], [4.211, 0.313, 5.386], [0.838, 0.838, 9.934], [9.692, 6.643, 9.896], [3.537, 7.703, 12.768], [5.596, 4.283, 10.894], [5.967, 1.056, 12.667], [0.298, 2.748, 11.676], [4.683, 4.481, 6.939], [6.012, 8.655, 10.329], [3.369, 9.012, 11.835], [10.398, 8.508, 13.315], [9.282, 2.349, 9.766], [3.076, 2.492, 6.177], [7.922, 4.258, 13.515], [0.026, 5.394, 10.617], [6.43, 4.784, 8.822], [6.857, 9.67, 11.26], [9.149, 4.119, 7.834], [3.222, 6.857, 14.113], [2.651, 0.53, 7.712], [1.846, 8.893, 11.32], [9.586, 7.378, 6.82], [9.504, 0.503, 5.396], [8.792, 3.213, 5.395], [6.974, 1.133, 5.205], [3.956, 2.192, 11.343], [6.045, 9.573, 6.55], [4.358, 1.352, 12.683], [5.433, 1.809, 7.093], [8.686, 4.574, 6.34], [10.41, 8.172, 17.076], [7.062, 6.843, 14.71], [10.254, 4.275, 11.821], [1.196, 0.878, 8.346], [8.492, 1.138, 11.601], [10.424, 8.464, 5.923], [6.325, 8.15, 14.066], [3.174, 0.685, 17.085], [8.786, 10.405, 14.701], [10.467, 7.608, 15.198], [10.215, 1.356, 20.979], [3.259, 3.906, 18.3], [5.046, 8.046, 19.097], [4.926, 5.342, 18.206], [4.828, 3.876, 14.684], [6.775, 4.103, 18.662], [10.326, 9.423, 18.682], [6.957, 9.323, 18.707], [6.715, 5.135, 22.368], [6.427, 8.387, 16.942], [4.967, 9.087, 22.732], [4.964, 2.748, 19.009], [4.967, 7.719, 21.262], [10.188, 2.907, 17.096], [3.211, 3.885, 20.782], [6.715, 6.603, 20.973], [10.219, 3.884, 20.785], [10.215, 5.134, 22.371], [3.213, 1.355, 20.977], [7.05, 9.555, 15.269], [4.962, 3.838, 22.733], [1.468, 9.084, 22.734], [1.791, 2.574, 19.068], [10.214, 6.603, 20.978], [5.241, 0.134, 18.712], [1.467, 3.837, 22.745], [1.464, 1.026, 22.794], [8.465, 1.03, 22.793], [3.744, 5.346, 14.032], [8.462, 6.282, 22.792], [6.722, 3.882, 20.785], [4.966, 1.028, 22.786], [1.099, 7.728, 19.202], [4.966, 2.469, 21.261], [6.723, 9.132, 20.779], [3.278, 9.684, 15.602], [1.465, 7.718, 21.259], [1.464, 6.28, 22.792], [8.466, 7.721, 21.26], [8.654, 1.634, 17.636], [8.56, 7.981, 19.113], [3.27, 8.551, 17.303], [10.358, 0.48, 17.244], [1.772, 5.295, 18.28], [10.215, 10.381, 22.365], [3.427, 9.765, 18.848], [1.566, 10.483, 18.947], [2.107, 3.12, 16.619], [3.217, 6.604, 20.977], [6.718, 10.384, 22.364], [10.217, 9.133, 20.778], [8.258, 2.724, 19.217], [5.337, 1.467, 17.156], [8.346, 5.332, 18.384], [1.464, 2.471, 21.268], [8.467, 2.473, 21.266], [3.214, 10.38, 22.364], [8.47, 3.838, 22.743], [8.581, 0.047, 19.003], [0.544, 1.747, 14.463], [3.214, 5.133, 22.369], [6.719, 1.355, 20.974], [5.154, 0.054, 15.481], [4.967, 6.28, 22.795], [8.469, 9.087, 22.735], [4.906, 7.113, 17.193], [3.214, 9.132, 20.777], [6.055, 5.987, 15.705], [10.467, 0.108, 14.079], [6.958, 2.808, 17.093], [4.012, 7.73, 15.269], [8.86, 3.663, 14.688], [10.334, 6.079, 18.385], [0.439, 4.744, 13.228], [0.405, 3.803, 15.196], [1.342, 9.671, 15.059], [1.345, 1.646, 17.578], [10.317, 5.735, 16.138], [1.71, 6.823, 14.629], [8.353, 7.664, 15.352], [7.701, 5.866, 13.61]]}, "structure_after_r2SCAN": {"cell_angstrom": [10.5, 10.5, 28.0], "elements": "O Si Si Si O O O Si O O O O O O O Si O O Si Si O O Si O O Si O O Si O Si O Si O Si O O O Si O O O O O Si Si O O O Si O O O O Si O O Si O O O O O Si O Si O Si Si Si O O O O O Hf O Hf O O Hf Hf Hf Hf Hf O O O Hf O O O O Hf O Hf O O O O O O O O O O O O O Hf O Hf Hf O Hf Hf O O O O Hf Hf O O O Hf O O Hf O Hf Hf Hf O O O Hf O O O O Hf O O Ti O O O Pa O Pa O Ti O O O O", "tags": "1110101001101010110001001000111010000111111011110110101010000101001110101111211111112121212222212212122212221221222111112111222111222211221221211111111111111", "positions_angstrom": [[4.811, 3.622, 16.46], [6.991, 0.885, 11.309], [0.37, 9.057, 11.764], [6.634, 8.382, 7.463], [3.99, 2.286, 13.922], [3.826, 2.789, 8.778], [7.492, 0.724, 16.923], [9.465, 2.589, 8.231], [0.504, 2.255, 7.767], [8.157, 6.159, 10.086], [9.982, 8.122, 10.77], [0.215, 10.23, 7.724], [4.468, 9.156, 10.567], [9.564, 5.928, 6.044], [6.219, 1.78, 10.126], [0.152, 10.073, 6.089], [0.139, 0.22, 12.087], [6.665, 3.725, 13.852], [8.408, 1.641, 5.794], [4.251, 2.934, 7.238], [5.741, 6.997, 7.465], [3.689, 10.413, 12.826], [5.97, 5.375, 7.386], [7.142, 5.053, 6.322], [5.926, 7.061, 10.556], [5.689, 0.572, 6.056], [8.088, 7.968, 6.92], [10.138, 7.206, 8.354], [10.11, 1.541, 10.925], [8.736, 4.251, 12.151], [6.59, 5.584, 10.225], [8.391, 1.663, 7.429], [4.955, 2.866, 10.16], [6.766, 9.087, 8.905], [2.854, 0.858, 6.102], [1.548, 0.157, 5.43], [4.211, 0.313, 5.386], [0.838, 0.872, 9.924], [9.702, 6.723, 9.905], [3.589, 7.768, 12.687], [5.602, 4.322, 10.904], [6.043, 1.173, 12.636], [0.345, 2.843, 11.624], [4.683, 4.481, 6.939], [6.036, 8.702, 10.329], [3.421, 9.092, 11.795], [10.619, 8.628, 13.288], [9.28, 2.396, 9.768], [3.076, 2.492, 6.177], [8.029, 4.54, 13.578], [0.054, 5.481, 10.59], [6.43, 4.784, 8.822], [6.882, 9.74, 11.236], [9.149, 4.119, 7.834], [3.362, 7.065, 14.123], [2.651, 0.53, 7.712], [1.912, 9.045, 11.252], [9.586, 7.378, 6.82], [9.504, 0.503, 5.396], [8.792, 3.213, 5.395], [6.974, 1.133, 5.205], [3.982, 2.217, 11.313], [6.045, 9.573, 6.55], [4.433, 1.406, 12.642], [5.433, 1.809, 7.093], [8.686, 4.574, 6.34], [10.638, 8.574, 17.065], [7.253, 7.192, 14.598], [10.342, 4.376, 11.804], [1.196, 0.878, 8.346], [8.538, 1.178, 11.598], [10.424, 8.464, 5.923], [6.545, 8.547, 14.023], [3.481, 1.093, 16.979], [9.137, 10.653, 14.728], [10.676, 7.944, 15.196], [10.573, 1.875, 20.912], [3.582, 4.388, 18.24], [5.4, 8.515, 19.032], [5.205, 5.787, 18.145], [4.876, 3.951, 14.547], [7.101, 4.547, 18.595], [10.668, 9.908, 18.62], [7.282, 9.771, 18.64], [7.073, 5.654, 22.301], [6.78, 8.809, 16.89], [5.324, 9.606, 22.665], [5.3, 3.228, 18.955], [5.324, 8.238, 21.195], [10.52, 3.328, 17.051], [3.568, 4.404, 20.715], [7.072, 7.122, 20.906], [10.576, 4.404, 20.718], [10.572, 5.653, 22.304], [3.57, 1.875, 20.91], [7.321, 9.923, 15.219], [5.32, 4.357, 22.665], [1.825, 9.603, 22.667], [2.159, 3.027, 18.982], [10.572, 7.123, 20.91], [5.563, 0.588, 18.67], [1.824, 4.356, 22.677], [1.822, 1.546, 22.727], [8.822, 1.549, 22.726], [3.929, 5.561, 14.08], [8.819, 6.801, 22.724], [7.08, 4.402, 20.718], [5.324, 1.547, 22.719], [1.473, 8.249, 19.134], [5.323, 2.988, 21.194], [7.08, 9.651, 20.712], [3.582, 10.08, 15.475], [1.822, 8.238, 21.192], [1.821, 6.799, 22.724], [8.823, 8.24, 21.193], [8.97, 2.072, 17.585], [8.923, 8.449, 19.069], [3.646, 9.006, 17.202], [10.704, 0.917, 17.173], [2.069, 5.728, 18.271], [10.572, 10.9, 22.298], [3.746, 10.204, 18.754], [1.904, 10.968, 18.88], [2.398, 3.571, 16.477], [3.574, 7.124, 20.91], [7.075, 10.903, 22.297], [10.575, 9.652, 20.711], [8.61, 3.201, 19.146], [5.677, 1.868, 17.109], [8.658, 5.808, 18.406], [1.822, 2.99, 21.201], [8.824, 2.992, 21.199], [3.572, 10.899, 22.296], [8.828, 4.358, 22.676], [8.912, 0.513, 18.94], [0.674, 2.142, 14.461], [3.571, 5.652, 22.302], [7.076, 1.874, 20.907], [5.474, 0.429, 15.434], [5.324, 6.8, 22.727], [8.826, 9.606, 22.668], [5.222, 7.532, 17.109], [3.572, 9.651, 20.71], [6.329, 6.46, 15.725], [10.764, 0.471, 14.055], [7.276, 3.222, 17.062], [4.161, 8.045, 15.174], [9.056, 4.226, 14.786], [10.627, 6.58, 18.399], [0.629, 4.889, 13.143], [0.639, 4.252, 15.188], [1.623, 9.985, 14.971], [1.683, 2.091, 17.504], [10.542, 6.129, 16.239], [1.862, 6.947, 14.672], [8.617, 7.904, 15.185], [7.633, 6.118, 13.458]]}, "run_times": ["melt and quench of 2 cells with the learned potential PET-MAD, 64 runs (157 atoms): 2,881 to 5,072 s each on 4 vCPUs (AMD EPYC, Intel Xeon).", "r²SCAN relaxation, 128 runs (157 atoms): 194 to 1,286 s each on 16 vCPUs (AMD EPYC, Intel Xeon).", "HSE06 single point, 4 runs (157 atoms): 409 to 692 s each on 16 vCPUs (AMD EPYC)."]}